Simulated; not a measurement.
{"formula": "MgZn7Se8", "space_group": "F-43m", "property": "a dopant's or impurity's charge states, levels and formation energy", "of": {"defect": "Pt on Zn's site", "site": ["Zn", "4b", 0.5, 0.5, 0.5]}, "series": ["Guests on Zn's site in MgZn7Se8 (F-43m)", "Pt on Zn's site in different crystals"], "results": {"r²SCAN": {"method": {"name": "r²SCAN supercell at one k-point, searched from several starting structures in PBEsol, corrected for its size, and set against HSE06's band edges, with the energies of the states that are stable or nearly so from a larger supercell of 128 atoms", "program": "VASP 6.6.1 for the supercells and the alignment of the band edges, and our DFT code for the host's permittivities, gap in HSE06 and competing phases, with our own scripts for the search, the relaxations and the size correction", "known_error": "As it's run here, against 33 measured levels of 4d and 5d metals on a site (21 in Si or Ge), this method was 0.18 eV off on average, or 14% of the gap (35% at worst), and mostly too high, where guessing mid-gap is 26% off. Any that it didn't find in the gap (5) count as at its edge. That passed our mark. The tests of the method as it's run here weren't blind: the calculation, and our rules for which values count, were refined after results on those cases had been seen, though nothing was fitted to them. Formation energies were checked only for 8 interstitial 3d metals in Si, and were 0.43 eV (16%) from measured ones on average, and mostly too low.", "formation_energies": "They are VASP's, all raised by 0.04 eV, which is our DFT code's difference from it on single points at a charge of 0, each with its own elements. That is because VASP's PAW files here are lighter."}, "values": {"host_band_gap_in_HSE06_eV": 2.5, "stable_charges": [1, 0, -1, -2], "transition_levels": [{"charges": "+1/0", "above_valence_band_eV": 0.79, "below_conduction_band_eV": 1.7}, {"charges": "0/-1", "above_valence_band_eV": 1.72, "below_conduction_band_eV": 0.78}, {"charges": "-1/-2", "above_valence_band_eV": 2.25, "below_conduction_band_eV": 0.25}], "formation_energy_with_fermi_level_at_valence_band_top_eV": {"+1": 1.25, "0": 2.04, "-1": 3.77, "-2": 6.01}, "formation_energy_with_fermi_level_in_mid_gap_eV": 2.04, "growth_for_these_energies": {"favours_the_defect": "most", "chemical_potentials_from_elements_at_0_K_eV": {"Pt": -0.21, "Zn": -1.12}, "in_equilibrium_with": ["the phases into which the crystal would decompose, in its place", "solid Pt₅Se₄ from the Materials Project", "solid PtSe₂ from the Materials Project", "solid ZnSe from the Materials Project"]}, "unpaired_electrons": {"+1": null, "0": 2, "-1": 1, "-2": 0}, "capture_of_a_carrier": {"charge_before": 1, "captures": "electron", "zero_phonon_line_eV": 1.7, "relaxation_energy_eV": 0.28, "mean_phonon_energy_meV": 19, "huang_rhys_factor": 15.1, "classical_barrier_to_nonradiative_capture_eV": 1.79, "emission_peak_if_radiative_eV": 1.42, "emission_width_at_300_K_eV": 0.29}}, "bader_charges": {"method": "Bader's partition of r²SCAN's density in our DFT code, on VASP's structures and spins, in units of e. They are usually much smaller than formal charges.", "by_the_cell's_charge": {"+1": {"guest": 0.19, "atom_that_it_replaces": 0.84, "nearest_neighbours": [{"element": "Se", "count": 4, "mean_charge": -0.59, "in_the_perfect_crystal": -0.84}]}, "0": {"guest": 0.1, "atom_that_it_replaces": 0.84, "nearest_neighbours": [{"element": "Se", "count": 4, "mean_charge": -0.66, "in_the_perfect_crystal": -0.84}]}, "−1": {"guest": -0.07, "atom_that_it_replaces": 0.84, "nearest_neighbours": [{"element": "Se", "count": 4, "mean_charge": -0.71, "in_the_perfect_crystal": -0.84}]}, "−2": {"guest": -0.35, "atom_that_it_replaces": 0.84, "nearest_neighbours": [{"element": "Zn", "count": 2, "mean_charge": 0.8, "in_the_perfect_crystal": 0.84}, {"element": "Se", "count": 4, "mean_charge": -0.73, "in_the_perfect_crystal": -0.84}]}}}, "second_code": {"method": "Our DFT code repeated the stable states in r²SCAN as single points on VASP's structures and spins, with its own PAW files and its own energies of the elements. It then searched each for a lower electronic state, with the spin free and the atoms held. The structures, the band edges, any change in a larger supercell and any hydrogen-like estimate are taken from the first calculation, so those aren't checked.", "levels_above_valence_band": {"(+1/0)": {"VASP_eV": 0.79, "dft_eV": 0.8, "difference_as_percent_of_the_gap": 0.2}, "(0/−1)": {"VASP_eV": 1.72, "dft_eV": 1.72, "difference_as_percent_of_the_gap": 0.2}, "(−1/−2)": {"VASP_eV": 2.25, "dft_eV": 2.25, "difference_as_percent_of_the_gap": 0.2}}, "formation_energy_from_the_elements_in_mid_gap": {"VASP_eV": 2.92, "dft_eV": 2.96, "difference_as_percent": 1.3}, "search_by_charge": {"+1": "It found no state more than 0.05 eV lower.", "0": "It found no state more than 0.05 eV lower.", "−1": "It found no state more than 0.05 eV lower.", "−2": "It found no state more than 0.05 eV lower."}}, "g0w0": {"method": "Our DFT code ran G₀W₀ from r²SCAN, without spin–orbit coupling, on the host's own cell, with a k-mesh of 2×2×2, and on the defect's closed shells, with the supercell's 64 sites and one k-point. A closed shell's quasiparticle gives the level with the atoms held, and our own code corrects that for the cell's size, taking its charge as a point. VASP's energy of the relaxation that follows is added where an electron leaves, and subtracted where one arrives. A level that takes several electrons at once is the mean of its steps. These levels weren't converged in the cell's size or checked against measurements, and a d or f level can depend strongly on the functional from which G₀W₀ starts.", "host's_gap_eV": 2.88, "levels": {"(−1/−2)": {"r²SCAN's_level_as_percent_of_HSE06's_gap": 90, "G₀W₀'s_level_above_its_valence_band_eV": 2.46, "as_percent_of_its_gap": 85, "steps": [{"from_charge": -2, "to_charge": -1, "G₀W₀'s_level_with_the_atoms_held_eV": 1.5, "r²SCAN's_relaxation_energy_eV": 0.78, "change_in_a_larger_supercell_eV": 0.18}]}}}}, "HSE06": {"method": {"name": "HSE06 supercell at one k-point, with the atoms relaxed from where r²SCAN left them after a search in PBEsol, and also from where the other hybrid did, and corrected for its size, with r²SCAN's changes of energy in a larger supercell of 128 atoms", "program": "Our DFT code, after the semilocal runs in VASP 6.6.1, with our own scripts for the search, the relaxations and the size correction", "known_error": "As it's run here, against 33 measured levels of 4d and 5d metals on a site (21 in Si or Ge), this method was 0.12 eV off on average, or 10% of the gap (32% at worst), and mostly too high, where guessing mid-gap is 26% off. Any that it didn't find in the gap (6) count as at its edge. That passed our mark. The tests of the method as it's run here weren't blind: the calculation, and our rules for which values count, were refined after results on those cases had been seen, though nothing was fitted to them."}, "values": {"host_band_gap_eV": 2.5, "stable_charges": [1, 0, -1, -2], "transition_levels": [{"charges": "+1/0", "above_valence_band_eV": 0.66, "below_conduction_band_eV": 1.84}, {"charges": "0/-1", "above_valence_band_eV": 1.63, "below_conduction_band_eV": 0.86}, {"charges": "-1/-2", "above_valence_band_eV": 2.46, "below_conduction_band_eV": 0.03}], "capture_of_a_carrier": {"charge_before": -1, "captures": "hole", "zero_phonon_line_eV": 1.63, "relaxation_energy_eV": 0.22, "mean_phonon_energy_meV": 23, "huang_rhys_factor": 9.8, "classical_barrier_to_nonradiative_capture_eV": 2.23, "emission_peak_if_radiative_eV": 1.41, "emission_width_at_300_K_eV": 0.26}}}, "DD-RSH-CAM": {"method": {"name": "DD-RSH-CAM supercell at one k-point, with the atoms relaxed from where r²SCAN left them after a search in PBEsol, and also from where the other hybrid did, and corrected for its size, with r²SCAN's changes of energy in a larger supercell of 128 atoms", "program": "Our DFT code, after the semilocal runs in VASP 6.6.1, with our own scripts for the search, the relaxations and the size correction", "known_error": "As it's run here, against 31 measured levels of 4d and 5d metals on a site (21 in Si or Ge), this method was 0.17 eV off on average, or 13% of the gap (32% at worst), and mostly too high, where guessing mid-gap is 25% off. Any that it didn't find in the gap (6) count as at its edge. That passed our mark. It gave no value for 2 more. The tests of the method as it's run here weren't blind: the calculation, and our rules for which values count, were refined after results on those cases had been seen, though nothing was fitted to them."}, "values": {"host_band_gap_eV": 3.2, "stable_charges": [1, 0, -1, -2], "transition_levels": [{"charges": "+1/0", "above_valence_band_eV": 0.89, "below_conduction_band_eV": 2.31}, {"charges": "0/-1", "above_valence_band_eV": 1.97, "below_conduction_band_eV": 1.23}, {"charges": "-1/-2", "above_valence_band_eV": 3.02, "below_conduction_band_eV": 0.18}]}}}, "formation_energy_from_the_elements_in_mid_gap": {"about": "The guest comes from its element at 0 K, and any atom that it replaces returns to its own, so no compound limits their chemical potentials. The Fermi level is in the middle of HSE06's gap, and each method has its own lowest charge there. The elements have r²SCAN's structures and magnetic orders in each method, but for weak moments and moves worth under 0.05 eV, and any change that r²SCAN found in a larger supercell is added in each. Unless it's noted otherwise, the r²SCAN and rev-vdW-DF2 values are VASP's, shifted by our DFT code's difference from it on single points in r²SCAN. The HSE06 value comes from the same code and supercells as its levels, with no dispersion forces. The rev-vdW-DF2 value comes from single points in VASP on r²SCAN's structures and spins, at each charge within 0.5 eV of the lowest in r²SCAN. HSE06's and rev-vdW-DF2's formation energies haven't been checked against measurements. HSE06's value rests on elemental Pt, and a hybrid is poorly suited to a metal with partly filled d bands.", "r²SCAN": {"program": "VASP, shifted towards our DFT code", "charge": 0, "energy_eV": 2.96}, "HSE06": {"program": "our DFT code", "charge": 0, "energy_eV": 2.83, "by_charge_with_fermi_level_at_valence_band_top_eV": {"+1": 2.17, "0": 2.83, "−1": 4.47, "−2": 6.93}}, "rev-vdW-DF2": {"program": "VASP, shifted towards our DFT code", "charge": 0, "energy_eV": 2.96}, "agreement": {"on_the_sign": "they agree", "spread_eV": 0.13, "spread_as_percent_of_the_mean_size": 4}}, "explaining_quantities": {"about": "These are for the first supercell, and the charges that came out stable, except those whose energy is only an estimate. Each functional relaxes from the last one's structure, and stops once it's predicted to gain under 8 meV more (16 in r²SCAN, after its first step), so distances may be a few hundredths of an Å off its own minimum, or still the last one's. One k-point can split bonds that should be equal, by as much as 6% for a soft centre in a narrow gap, and so a splitting of that size doesn't show a real distortion. A guest's move off its site may be false too. Orbitals are Kohn–Sham ones at the supercell's one k-point, which misses the band edges, and count from that functional's own valence-band top with no correction for the cell's charge, so they aren't transition levels. The nearest atoms needn't all be bonded.", "host_band_edges_on_r²SCAN's_structure_with_the_mean_potentials_aligned": {"r²SCAN": {"valence_band_top_eV": 0.0, "conduction_band_bottom_eV": 1.95}, "HSE06": {"valence_band_top_eV": -0.34, "conduction_band_bottom_eV": 2.16}}, "host_static_permittivity_in_r²SCAN_principal_values": [9.2, 9.2, 9.2], "r²SCAN": {"moments_and_shares": "within VASP's atomic spheres", "nearest_atoms_of_the_replaced_atom_Å": {"Se": [2.47, 2.47, 2.47, 2.47]}, "by_charge": {"+1": {"is_settled": false, "nearest_atoms_Å": {"Se": [2.5, 2.51, 2.51, 2.51]}, "guest_off_its_site_Å": 0.03, "largest_move_of_a_host_atom_Å": 0.06, "the_cell's_moment_μB": 3, "moment_on_the_guest_μB": 1.16, "highest_filled_orbital": {"eV": 0.09, "percent_on_the_guest": 22}, "lowest_empty_orbital": {"eV": 0.62, "percent_on_the_guest": 56}}, "0": {"nearest_atoms_Å": {"Se": [2.52, 2.53, 2.53, 2.54]}, "guest_off_its_site_Å": 0.17, "largest_move_of_a_host_atom_Å": 0.23, "the_cell's_moment_μB": 2, "moment_on_the_guest_μB": 0.95, "highest_filled_orbital": {"eV": 0.45, "percent_on_the_guest": 55}, "lowest_empty_orbital": {"eV": 1.2, "percent_on_the_guest": 60}}, "-1": {"nearest_atoms_Å": {"Se": [2.5, 2.52, 2.53, 2.58]}, "guest_off_its_site_Å": 0.14, "largest_move_of_a_host_atom_Å": 0.17, "the_cell's_moment_μB": 1, "moment_on_the_guest_μB": 0.57, "highest_filled_orbital": {"eV": 1.36, "percent_on_the_guest": 64}, "lowest_empty_orbital": {"eV": 1.75, "percent_on_the_guest": 68}}, "-2": {"nearest_atoms_Å": {"Se": [2.49, 2.5, 2.82, 2.84], "Zn": [2.53, 2.56]}, "guest_off_its_site_Å": 0.74, "largest_move_of_a_host_atom_Å": 1.11, "the_cell's_moment_μB": 0, "highest_filled_orbital": {"eV": 0.75, "percent_on_the_guest": 43}, "lowest_empty_orbital": {"eV": 2.91, "percent_on_the_guest": 5}}}}, "HSE06": {"moments_and_shares": "Hirshfeld's and Voronoi's, in our DFT code", "nearest_atoms_of_the_replaced_atom_Å": {"Se": [2.47, 2.47, 2.47, 2.47]}, "by_charge": {"+1": {"nearest_atoms_Å": {"Se": [2.48, 2.48, 2.48, 2.48]}, "guest_off_its_site_Å": 0.03, "largest_move_of_a_host_atom_Å": 0.05, "the_cell's_moment_μB": 3, "moment_on_the_guest_μB": 1.29, "highest_filled_orbital": {"eV": 0.03, "percent_on_the_guest": 13}, "lowest_empty_orbital": {"eV": 1.18, "percent_on_the_guest": 43}}, "0": {"nearest_atoms_Å": {"Se": [2.5, 2.5, 2.5, 2.51]}, "guest_off_its_site_Å": 0.17, "largest_move_of_a_host_atom_Å": 0.2, "the_cell's_moment_μB": 2, "moment_on_the_guest_μB": 1.06, "highest_filled_orbital": {"eV": 0.36, "percent_on_the_guest": 37}, "lowest_empty_orbital": {"eV": 1.84, "percent_on_the_guest": 49}}, "-1": {"nearest_atoms_Å": {"Se": [2.5, 2.5, 2.51, 2.55]}, "guest_off_its_site_Å": 0.13, "largest_move_of_a_host_atom_Å": 0.14, "the_cell's_moment_μB": 1, "moment_on_the_guest_μB": 0.64, "highest_filled_orbital": {"eV": 1.23, "percent_on_the_guest": 46}, "lowest_empty_orbital": {"eV": 2.6, "percent_on_the_guest": 56}}, "-2": {"nearest_atoms_Å": {"Se": [2.46, 2.48, 2.8, 2.82], "Zn": [2.55, 2.56]}, "guest_off_its_site_Å": 0.76, "largest_move_of_a_host_atom_Å": 1.07, "the_cell's_moment_μB": 0, "highest_filled_orbital": {"eV": 0.82, "percent_on_the_guest": 29}, "lowest_empty_orbital": {"eV": 3.47, "percent_on_the_guest": 2}}}}, "DD-RSH-CAM": {"moments_and_shares": "Hirshfeld's and Voronoi's, in our DFT code", "nearest_atoms_of_the_replaced_atom_Å": {"Se": [2.47, 2.47, 2.47, 2.47]}, "by_charge": {"+1": {"nearest_atoms_Å": {"Se": [2.47, 2.47, 2.47, 2.47]}, "guest_off_its_site_Å": 0.03, "largest_move_of_a_host_atom_Å": 0.05, "the_cell's_moment_μB": 3, "moment_on_the_guest_μB": 1.35, "highest_filled_orbital": {"eV": -0.03, "percent_on_the_guest": 9}, "lowest_empty_orbital": {"eV": 1.76, "percent_on_the_guest": 44}}, "0": {"nearest_atoms_Å": {"Se": [2.5, 2.5, 2.5, 2.51]}, "guest_off_its_site_Å": 0.18, "largest_move_of_a_host_atom_Å": 0.22, "the_cell's_moment_μB": 2, "moment_on_the_guest_μB": 1.14, "highest_filled_orbital": {"eV": 0.3, "percent_on_the_guest": 32}, "lowest_empty_orbital": {"eV": 2.52, "percent_on_the_guest": 51}}, "-1": {"nearest_atoms_Å": {"Se": [2.49, 2.5, 2.5, 2.55]}, "guest_off_its_site_Å": 0.13, "largest_move_of_a_host_atom_Å": 0.15, "the_cell's_moment_μB": 1, "moment_on_the_guest_μB": 0.68, "highest_filled_orbital": {"eV": 1.25, "percent_on_the_guest": 42}, "lowest_empty_orbital": {"eV": 3.41, "percent_on_the_guest": 57}}, "-2": {"nearest_atoms_Å": {"Se": [2.38, 2.44], "Zn": [2.63, 2.65]}, "guest_off_its_site_Å": 1.09, "largest_move_of_a_host_atom_Å": 0.74, "the_cell's_moment_μB": 0, "highest_filled_orbital": {"eV": 1.11, "percent_on_the_guest": 33}, "lowest_empty_orbital": {"eV": 4.19, "percent_on_the_guest": 2}}}}}, "structure": {"host": {"relaxed_in": "r²SCAN", "relaxed_by": "our DFT code", "cell": {"a": 11.404}, "sites": [["Mg", "4a", 0, 0, 0], ["Zn", "4b", 0.5, 0.5, 0.5], ["Zn", "24g", 0.0001, 0.25, 0.25], ["Se", "16e", 0.128, 0.128, 0.128], ["Se", "16e", 0.6251, 0.6251, 0.6251]], "starting_structure": "an ordered model of a disordered alloy, made by putting other elements into a structure from the Materials Project or the Crystallography Open Database and relaxing it with the learned potential PET-OMat"}, "defect_in_r²SCAN": {"supercell_vectors_Å": [[0.0, 11.404, 0.0], [-11.404, 0.0, 0.0], [0.0, 0.0, 11.404]], "the_16_nearest_atoms_from_the_guest_by_charge_Å": {"+1, not settled": [["Se", 1.43, 1.43, 1.47], ["Se", -1.47, 1.43, -1.43], ["Se", 1.43, -1.47, -1.43], ["Se", -1.45, -1.45, 1.45], ["Zn", 2.86, 2.86, -0.01], ["Zn", 0.01, 2.86, -2.86], ["Zn", 2.86, 0.0, -2.86], ["Zn", -0.05, 2.86, 2.9], ["Zn", 2.86, -0.06, 2.9], ["Zn", -2.9, -0.06, -2.86], ["Zn", -2.9, 2.86, 0.05], ["Zn", -0.05, -2.9, -2.86], ["Zn", 2.86, -2.91, 0.05], ["Zn", -2.89, 0.02, 2.89], ["Zn", 0.02, -2.9, 2.89], ["Zn", -2.89, -2.89, -0.02]], "0": [["Se", -1.45, -1.44, 1.48], ["Se", 1.57, -1.26, -1.54], ["Se", -1.26, 1.57, -1.54], ["Se", 1.55, 1.55, 1.28], ["Zn", -2.79, -2.79, -0.07], ["Zn", 0.1, -2.8, 2.82], ["Zn", -2.8, 0.1, 2.82], ["Zn", -2.72, 0.1, -2.92], ["Zn", 0.11, -2.72, -2.92], ["Zn", 2.94, -2.72, -0.09], ["Zn", -2.72, 2.94, -0.09], ["Zn", 2.94, 0.1, 2.74], ["Zn", 0.1, 2.94, 2.74], ["Zn", 2.97, 2.98, -0.12], ["Zn", 2.98, 0.14, -2.97], ["Zn", 0.14, 2.99, -2.97]], "-1": [["Se", -1.43, -1.49, 1.41], ["Se", 1.47, -1.33, -1.55], ["Se", -1.33, 1.44, -1.6], ["Se", 1.59, 1.5, 1.37], ["Zn", -2.77, 0.0, 2.78], ["Zn", -2.71, 2.84, -0.14], ["Zn", 0.05, -2.82, 2.79], ["Zn", 0.13, 2.87, 2.74], ["Zn", -2.79, -2.83, -0.06], ["Zn", 2.89, -2.75, -0.12], ["Zn", 2.95, 0.07, 2.76], ["Zn", 0.1, -2.78, -2.95], ["Zn", -2.76, 0.05, -2.98], ["Zn", 2.94, 2.88, -0.07], ["Zn", 0.07, 2.87, -2.96], ["Zn", 2.91, 0.04, -2.96]], "-2": [["Se", -0.78, -1.67, 1.67], ["Se", -0.83, 1.66, -1.68], ["Zn", -1.49, -0.67, -1.93], ["Zn", -1.5, 1.97, 0.63], ["Se", 2.02, 1.21, 1.55], ["Se", 2.04, -1.55, -1.22], ["Zn", -2.18, -0.26, 3.1], ["Zn", -2.18, -3.11, 0.27], ["Zn", 0.88, 2.83, -2.82], ["Se", -3.55, 1.24, 1.71], ["Se", -3.56, -1.71, -1.22], ["Zn", 0.8, -3.08, -2.65], ["Zn", 0.79, 2.64, 3.09], ["Zn", 0.7, -3.02, 3.03], ["Zn", 3.51, 2.6, 0.23], ["Zn", 3.52, -0.22, -2.6]]}}}, "notes": {"on all the methods": ["Charges from +4 to −2 were calculated, in a supercell of 64 atoms whose images lie 11.4 Å apart. There, at one mean-value k-point, away from Γ, VASP relaxed 89 defect structures with PBEsol, and then, with r²SCAN, the best at each charge that the defect held. A relaxation stops, often at its first step in the second functional, once it is predicted to gain under 4 meV more in the first or 8 meV in the second (16 after its first step), and that gain is counted. One that runs out of steps may have up to 50 meV left. The size correction (after Kumagai and Oba) uses a static permittivity of 9.2. Of the structures in PBEsol, 28 began from random distortions on the reported site, at charges of +2, +1, 0, −1 and −2. Where PBEsol left other forms near the best there, the lowest few were relaxed in r²SCAN too. Last, two in PBEsol began from the best structure of a nearby charge. That stage, with its finds carried to nearby charges, lowered the first supercell's own state by 0.44 eV at −2. Since the first supercell's size can decide between close structures, three more of them, at charges of −1 and −2, were relaxed in r²SCAN in a larger one too. No clearly lower state came of that. Each of two sites of Zn had its own search through the charges. The numbers here are for the site Zn1, on which the defect costs least in r²SCAN, to within 0.05 eV, at a charge of 0.", "The levels on the other site are only for information, and are from r²SCAN's energies in the first supercell, counted from HSE06's valence-band top.", "Only the nearest neighbours are listed, so longer bonds may be left out.", "An element's sites are numbered in the order in which the structure lists them.", "Every value leaves out spin–orbit coupling, which in r²SCAN narrows the host's gap by 0.12 eV (6%). It is strong in the 5d shell of Pt, so any level or spin that involves that shell is less sure.", "The host was relaxed with its symmetry kept. On a coarser k-mesh that both codes took, VASP's gap with the supercell's PAW files differs from our DFT code's in HSE06 by −0.019 eV (−0.7%), and in DD-RSH-CAM by −0.023 eV (−0.7%).", "DD-RSH-CAM's share of exact exchange comes from the electronic permittivity in r²SCAN, and wasn't made self-consistent. Fitted to the screening in the random-phase approximation on r²SCAN's bands, its inverse range is 1.22 Å⁻¹.", "The search can still miss a lower structure. In 91 settled defects of a random sample, twelve further random starting structures at each charge that they held lowered the least energy at some Fermi level by over 0.1 eV in 11, in r²SCAN's first supercell. The median of those falls was 0.4 eV (17% of the gap), and the largest 1.9 eV. Counting unstable charges too, 27 of 424 states fell by over 0.1 eV. This record's values include no such further random structures.", "At a charge of −2, the stage with random starts replaced the search's earlier state, for a gain of under 0.5 eV. That earlier state may not have gone on to any larger supercell or hybrid, where it could be the lower. ", "To scale any error here, 0.1 eV is 4% of this crystal's gap in HSE06. The tests and other runs of ours that the methods' notes cite mostly used earlier builds of the programs."], "on r²SCAN": ["Aligned by the mean electrostatic potential, HSE06's valence-band top lies 0.34 eV below r²SCAN's, and its conduction-band bottom 0.20 eV above r²SCAN's, whose gap is 1.95 eV with the supercell's settings. Unless it is said below, a deep level stays put while those edges move, so its depth changes by that edge's shift.", "With r²SCAN, VASP also relaxed the states that are stable or nearly so in a larger supercell, of 128 atoms whose images lie 16.1 Å apart, and corrected them likewise. That changed their energies by +0.09 eV at +2, +0.02 eV at +1, +0.07 eV at 0, +0.03 eV at −1 and +0.21 eV at −2. The results include those changes, while the structures and the relaxation that follows a capture are the first cell's. Any other charge takes the change of the nearest one that was repeated. Counting from the valence-band top, the first cell alone gave (+1/0) at 0.74 eV; (0/−1) at 1.76 eV; (−1/−2) at 2.07 eV. A still larger cell might move (−1/−2) by up to as much again, either way.", "At a charge of +1, with three unpaired electrons and 51% of the atoms' spin on one Pt, it has 4 Se at 2.51 Å, where Zn had 4 Se at 2.47 Å. At a charge of 0, with two unpaired electrons and 61% of the atoms' spin on one Pt, it has 4 Se at 2.53 Å, where Zn had 4 Se at 2.47 Å. At a charge of −1, with one unpaired electron and 70% of the atoms' spin on one Pt, it has 4 Se at 2.50 to 2.58 Å, where Zn had 4 Se at 2.47 Å. At a charge of −2, it has 4 Se at 2.49 to 2.84 Å and 2 Zn at 2.54 Å, where Zn had 4 Se at 2.47 Å, and lies 0.7 Å off the site, and 2 Zn atoms have moved 1.1 Å towards the defect's site.", "These energies put the crystal 8 meV per atom above its competing phases of other formulas, which is within the functional's error, so it is taken as level with them, which narrows the chemical potentials' range or fixes them.", "At a charge of +1 the defect can capture an electron from the conduction-band bottom, which frees 1.70 eV. The atoms then move, by 4.5 amu^½ Å in mass-weighted distance, and give 0.28 eV to phonons, so the emission peaks at 1.42 eV. Of that relaxation, 0.08 eV is the correction for the cell's size, mostly for the ions' polarisation beyond it. The motion and its forces are only those within the cell. By the forces that set off that motion, the phonons' mean energy is 19 meV, and so the Huang–Rhys factor is 15. That makes the band 0.17 eV wide at half its height in the cold, and 0.29 eV at 300 K. The two states' parabolas cross 1.8 eV up, which is the classical barrier to capture without light. Any error in HSE06's gap passes into these energies. Stiff modes rule the phonons' mean energy, so the Huang–Rhys factor is a lower bound. This isn't the light of a transition within Pt's own d or f shells, which wasn't calculated. In our tests of an earlier version of this method in GaN, emission peaks were 0.15 to 0.9 eV too low, or 4 to 26% of its gap.", "Where Pt has a partly filled d or f shell, its levels are less sure, since r²SCAN misplaces such a shell. The spin isn't settled, since in the first supercell, with one unpaired electron the charge of +1 lies only about 0.11 eV higher than with three. That near the conduction-band bottom, and at so high a charge, (−1/−2) may not lie in the gap at all, given the error of the correction for the cell's size.", "These numbers aren't settled, and are only for information. With the Fermi level at the valence-band top, the formation energy came out at 2.05 eV at a charge of +3 and 1.56 eV at +2.", "With the Fermi level at the valence-band top, the formation energy is 3.47 eV at a charge of +4. By these runs that charge is never stable, and in a larger cell the defect may not keep it.", "HSE06 often makes so wide a gap too narrow, by a few tenths of an eV or, in the widest, by over 2 eV, so levels may lie further from one edge or both than is given, and one just inside the true gap may be missed. The edges' error also passes into the formation energies of charged states, and of those with a shallow or localised carrier.", "The chemical potentials rest on energies at 0 K in r²SCAN, by our DFT code, of the elements, the host and any competing phases, each relaxed within its symmetry and searched for lower magnetic states in small cells. Those phases were picked from lists of known and predicted crystals by earlier calculations and learned potentials' estimates, so one may have been missed. Unmeasured cells that seem to be only the host with a little of the guest weren't counted."], "on HSE06": ["Our DFT code then relaxed the perfect cell and ten of the defect's structures in HSE06, on the same lattice. The perfect cell's atoms hardly moved. The valence-band top and the gap of 2.50 eV are HSE06's by our DFT code for the crystal's own cell, whose atoms were relaxed likewise, but on a k-mesh and with its symmetry kept. That hardly changed the gap.", "At each structure's end our DFT code searched for a lower electronic state, with the net spin free. The atoms were held in that search, so it can miss a state that is lower only once they have moved. For the states that count it found none more than 0.03 eV lower.", "At a charge of −2 the defect was also relaxed from the structure and spin that it has in DD-RSH-CAM, which gave no clearly lower state that it holds tightly.", "With r²SCAN, VASP also relaxed the states that are stable or nearly so in a larger supercell, of 128 atoms whose images lie 16.1 Å apart, and corrected them likewise. That changed their energies by +0.09 eV at +2, +0.02 eV at +1, +0.07 eV at 0, +0.03 eV at −1 and +0.21 eV at −2. HSE06 wasn't run in that cell, and its energies at those charges are given the same changes. A still larger cell might move a level by up to as much again, either way. Any other charge takes the change of the nearest one that was repeated.", "As the Fermi level rises through the gap, the defect's charge goes from +1 to 0, then −1, then −2. (+1/0) lies 0.66 eV above the valence-band top and 1.84 eV below the conduction-band bottom. (0/−1) lies 1.63 eV above the valence-band top and 0.86 eV below the conduction-band bottom. (−1/−2) lies 2.46 eV above the valence-band top and 0.03 eV below the conduction-band bottom.", "Counting from the valence-band top, the study from r²SCAN's energies, in the same gap, has (+1/0) at 0.79 eV; (0/−1) at 1.72 eV; (−1/−2) at 2.25 eV.", "At a charge of +1, with three unpaired electrons and 43% of the atoms' spin on one Pt, it has 4 Se at 2.48 Å, where Zn had 4 Se at 2.47 Å. At a charge of 0, with two unpaired electrons and 53% of the atoms' spin on one Pt, it has 4 Se at 2.50 Å, where Zn had 4 Se at 2.47 Å. At a charge of −1, with one unpaired electron and 64% of the atoms' spin on one Pt, it has 4 Se at 2.50 to 2.55 Å, where Zn had 4 Se at 2.47 Å. At a charge of −2, it has 4 Se at 2.46 to 2.82 Å and 2 Zn at 2.55 Å, where Zn had 4 Se at 2.47 Å, and lies 0.8 Å off the site, and 2 Zn atoms have moved 1.0 to 1.1 Å towards the defect's site.", "The defect's own relaxation in HSE06 gained 0.07 eV at +4, 0.05 eV at +3, 0.04 eV at +2, 0.02 eV at +1, 0.02 eV at 0, 0.02 eV at −1 and 0.03 eV at −2.", "At a charge of −1 the defect can capture a hole from the valence-band top, which frees 1.63 eV. The atoms then move, by 2.8 amu^½ Å in mass-weighted distance, and give 0.22 eV to phonons, so the emission peaks at 1.41 eV. Of that relaxation, 0.08 eV is the correction for the cell's size, mostly for the ions' polarisation beyond it. The motion and its forces are only those within the cell. By the forces that set off that motion, the phonons' mean energy is 23 meV, and so the Huang–Rhys factor is 9.8. That makes the band 0.17 eV wide at half its height in the cold, and 0.26 eV at 300 K. The two states' parabolas cross 2.2 eV up, which is the classical barrier to capture without light. Any error in HSE06's gap passes into these energies. Stiff modes rule the phonons' mean energy, so the Huang–Rhys factor is a lower bound. This isn't the light of a transition within Pt's own d or f shells, which wasn't calculated. This hybrid's light, as it's calculated here, wasn't checked against measurement.", "Where Pt has a partly filled d or f shell, its levels are less sure, since its starting structures and spins come from semilocal functionals, and a hybrid too can misplace such a shell. That near the conduction-band bottom, and at so high a charge, (−1/−2) may not lie in the gap at all, given the error of the correction for the cell's size.", "HSE06 often makes so wide a gap too narrow, by a few tenths of an eV or, in the widest, by over 2 eV, so levels may lie further from one edge or both than is given, and one just inside the true gap may be missed."], "on DD-RSH-CAM": ["Our DFT code then relaxed the perfect cell and ten of the defect's structures in DD-RSH-CAM, on the same lattice. The perfect cell's atoms moved by up to 0.01 Å, which gained 0.02 eV, and the defect's structures were given the same moves beforehand. The valence-band top and the gap of 3.20 eV are DD-RSH-CAM's by our DFT code for the crystal's own cell, whose atoms were relaxed likewise, but on a k-mesh and with its symmetry kept. That hardly changed the gap. DD-RSH-CAM's share of exact exchange falls from 100% at short range to 16% at long range, which is the inverse of the crystal's electronic permittivity, and is half way between at 0.4 Å.", "At each structure's end our DFT code searched for a lower electronic state, with the net spin free. The atoms were held in that search, so it can miss a state that is lower only once they have moved. For the states that count it found none more than 0.03 eV lower.", "At a charge of −2 the defect was also relaxed from the structure and spin that it has in HSE06, which gave no clearly lower state that it holds tightly.", "With r²SCAN, VASP also relaxed the states that are stable or nearly so in a larger supercell, of 128 atoms whose images lie 16.1 Å apart, and corrected them likewise. That changed their energies by +0.09 eV at +2, +0.02 eV at +1, +0.07 eV at 0, +0.03 eV at −1 and +0.21 eV at −2. DD-RSH-CAM wasn't run in that cell, and its energies at those charges are given the same changes. A still larger cell might move a level by up to as much again, either way. Any other charge takes the change of the nearest one that was repeated.", "Counting from the valence-band top, the study from r²SCAN's energies, in HSE06's gap of 2.5 eV, has (+1/0) at 0.79 eV; (0/−1) at 1.72 eV; (−1/−2) at 2.25 eV. That puts (+1/0) 1.70 eV, (0/−1) 0.78 eV and (−1/−2) 0.25 eV below HSE06's conduction-band bottom.", "At a charge of +1, with three unpaired electrons and 45% of the atoms' spin on one Pt, it has 4 Se at 2.47 Å, where Zn had 4 Se at 2.47 Å. At a charge of 0, with two unpaired electrons and 57% of the atoms' spin on one Pt, it has 4 Se at 2.50 Å, where Zn had 4 Se at 2.47 Å. At a charge of −1, with one unpaired electron and 68% of the atoms' spin on one Pt, it has 4 Se at 2.49 to 2.55 Å, where Zn had 4 Se at 2.47 Å. At a charge of −2, it has 2 Se at 2.38 to 2.44 Å and 2 Zn at 2.64 Å, where Zn had 4 Se at 2.47 Å (of which 2 Se are now 3.03 Å away), and lies 1.1 Å off the site, and one Se atom has moved 0.7 Å away from the defect's site.", "The defect's own relaxation in DD-RSH-CAM gained 0.12 eV at +4, 0.09 eV at +3, 0.06 eV at +2, 0.03 eV at +1, 0.02 eV at 0, 0.01 eV at −1 and 0.12 eV at −2.", "Of that relaxation, 0.09 eV is the correction for the cell's size, mostly for the ions' polarisation beyond it. The motion and its forces are only those within the cell. By the forces that set off that motion, the phonons' mean energy is 24 meV, and so the Huang–Rhys factor is 9.8. That makes the band 0.17 eV wide at half its height in the cold, and 0.27 eV at 300 K. The two states' parabolas cross 3.3 eV up, which is the classical barrier to capture without light. Any error in DD-RSH-CAM's gap passes into these energies. Stiff modes rule the phonons' mean energy, so the Huang–Rhys factor is a lower bound. This isn't the light of a transition within Pt's own d or f shells, which wasn't calculated. This hybrid's light, as it's calculated here, wasn't checked against measurement.", "Where Pt has a partly filled d or f shell, its levels are less sure, since its starting structures and spins come from semilocal functionals, and a hybrid too can misplace such a shell. That near the conduction-band bottom, and at so high a charge, (−1/−2) may not lie in the gap at all, given the error of the correction for the cell's size."]}, "run_times": ["HSE06 single point, with a search for lower states, in our DFT code, 2 runs (64 atoms): 278 to 591 s each on 8 vCPUs (AMD EPYC).", "HSE06 relaxation, with a search for lower states, in our DFT code, 11 runs (64 atoms): 144 to 2,289 s each on 8 vCPUs (AMD EPYC, Intel Xeon).", "HSE06 band edges of the host in our DFT code, 2 runs (16 atoms): 53 to 92 s each on 16 vCPUs (Intel Xeon).", "HSE06 relaxation of the host's own cell in our DFT code (16 atoms): 105 s on 8 vCPUs (Intel Xeon).", "DD-RSH-CAM single point, with a search for lower states, in our DFT code, 2 runs (64 atoms): 599 to 1,564 s each on 8 vCPUs (Intel Xeon).", "DD-RSH-CAM relaxation, with a search for lower states, in our DFT code, 11 runs (64 atoms): 584 to 4,720 s each on 8 vCPUs (AMD EPYC, Intel Xeon).", "DD-RSH-CAM band edges of the host in our DFT code, 2 runs (16 atoms): 64 to 142 s each on 16 vCPUs (AMD EPYC, Intel Xeon).", "DD-RSH-CAM relaxation of the host's own cell in our DFT code (16 atoms): 224 s on 8 vCPUs (Intel Xeon).", "HSE06 single point of a reference in our DFT code, 2 runs (1 to 2 atoms): 9 to 24 s each on 8 vCPUs (AMD EPYC).", "r²SCAN single point, with a search for lower states, in our DFT code, 5 runs (64 atoms): 78 to 391 s each on 8 vCPUs (AMD EPYC, Intel Xeon).", "r²SCAN single point of a reference in our DFT code, 2 runs (1 to 2 atoms): 3 to 10 s each on 8 vCPUs (AMD EPYC).", "G₀W₀ of the host in our DFT code (16 atoms): 31 s on 16 vCPUs (AMD EPYC).", "G₀W₀ of a doped supercell in our DFT code (64 atoms): 94 s on 16 vCPUs (AMD EPYC)."]}